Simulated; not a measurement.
{"material": "amorphous SiO₂/largely crystalline HfO₂ with an oxide layer of 75% Gd and 25% B", "family": "dipole layers between amorphous silica and largely crystalline hafnia", "design": {"dopant": "B", "codopant": "Gd", "share": 75}, "added_cations_1e14_per_cm2": {"B": 1.81, "Gd": 5.44}, "method": "Learned potentials made this structure. NEP89 quenched the two films, and PET-MAD relaxed them, and then, with every mass set to 25 u, melted the middle of the stack at 5000 K, held it at 3200 K for 4.5 ps, cooled it to 1400 K in 9 ps and then to 100 K, and relaxed it. r²SCAN in VASP at 420 eV (PAW, Γ point, dipole correction) then relaxed it for up to 12 steps, towards 0.12 eV/Å. Atoms tagged 0 stayed where the potentials put them, and those tagged 2 moved as one body. A threshold shift is the vacuum step of a blank, which is the same stack with a layer of HfO₂, less this stack's. The learned potential is poor for open 4f shells, so it melted Y in place of Gd, and only the DFT relaxation tells the two apart. There Gd is trivalent, with its 4f electrons held in the core, so their levels are left out of the gap. Our DFT code has no PAW file of Eu, Gd or Yb with 4f in the core, so VASP calculated these cells. The undoped ones are our DFT code's.", "check_against_measurements": "This method missed its check: for six elements, differences between mean shifts were 0.32 V off, where 0.25 was allowed and predicting no change gives 0.44. That supports a large change's direction, and not its size. The other quantities are unchecked. No measured shift was compared for B. Measured with Gd alone, in other stacks: about −0.35 V from a cap of unknown dose, though +0.11 V without the gate's silicon overlayer (Caraveo-Frescas et al., Applied Physics Letters, 2012).", "limits": "There is no silicon channel, gate metal or fixed charge, and the layer was put at the interface by hand. The potentials have no explicit long-range electrostatics. PET-MAD's energies favour large dipoles more than r²SCAN's do, so it probably exaggerates differences between layers. The slab's free faces can set its gap. The melt's height is fixed by an assumed volume for each oxide, which the added thickness mostly repeats.", "note": "This is one small glass. Its step scatters from glass to glass by 0.6 to 1.2 V, depending on the layer, so only the mean of many is a prediction. A state's shares are of its weight inside VASP's PAW spheres, and another division would give other shares.", "zero_of_the_shifts": "The blank only adds HfO₂ to HfO₂, which should shift nothing, yet its vacuum step lies 0.26 ± 0.05 V from that of the stack with no layer, for an unknown cause. So the zero of these shifts is unsure by about that much, and those from the blank were mostly more negative than the measured ones.", "threshold_shift_of_all_cells_V": {"mean": -0.361, "standard_error": 0.087, "cells": 128, "mean_from_the_stack_with_no_layer": -0.096}, "r2SCAN": {"vacuum_step_hafnia_less_silica_eV": -2.083, "slab_gap_eV": 3.906, "highest_filled_state_shares": {"O": 0.98, "Si": 0.0, "Hf": 0.0, "Gd": 0.01, "B": 0.0}, "lowest_empty_state_shares": {"O": 0.15, "Si": 0.0, "Hf": 0.85, "Gd": 0.0, "B": 0.0}, "threshold_shift_V": 0.465, "largest_force_left_eV_per_angstrom": 0.224, "dopants": {"B": {"effective_coordination_number": 2.99, "oxygen_bond_angstrom": 1.37, "share_of_its_oxygens_on_Si": 0.17, "share_of_its_oxygens_on_Hf": 0.33}, "Gd": {"effective_coordination_number": 4.74, "oxygen_bond_angstrom": 2.251, "share_of_its_oxygens_on_Si": 0.52, "share_of_its_oxygens_on_Hf": 0.35}}, "Si_O_Si_bridges": 41, "oxygens_on_one_Si": 14, "O_O_bonds": 0}, "structure_from_the_learned_potentials": {"cell_angstrom": [10.5, 10.5, 29.0], "elements": "O O O O Si O Si O O O O O Si O O Si Si Si O Si Si O O O Si O Si O O Si O O O Si O O O O O Si Si O O Si O O O O O Si Si O O O O O O Si Si O Si O O O Si Si O O Si O O Si O O Hf Hf O O O O O O O O O Hf Hf O Hf O Hf Hf Hf Hf O O Hf O Hf O O O O O O O O Hf Hf O Hf Hf Hf O O O Hf O O O O O O Hf O Hf O O O O O O Hf Hf O O O Hf O O O O Hf Hf Gd O O O O Gd O O O Gd B B O Gd O Gd O Gd O O", "tags": "10110000110111101011100100001110110111110001000101110100000011100101001011211212112221121211122221221211121222221122222121121111121221211112221211111111111111111111", "positions_angstrom": [[4.734, 6.827, 18.43], [8.443, 6.073, 7.71], [6.257, 4.214, 11.82], [8.907, 8.346, 11.996], [9.724, 2.888, 8.191], [2.887, 0.908, 7.896], [4.263, 3.494, 6.864], [10.034, 6.24, 5.7], [0.53, 9.129, 10.134], [10.34, 1.281, 11.446], [4.219, 4.968, 6.197], [10.027, 6.739, 10.143], [3.558, 1.784, 9.1], [4.88, 5.934, 10.321], [2.338, 5.58, 10.311], [7.697, 0.242, 5.721], [1.395, 1.828, 11.486], [8.454, 5.959, 6.077], [5.121, 0.09, 11.952], [2.139, 4.815, 11.747], [5.046, 5.285, 11.776], [3.634, 6.554, 8.058], [2.22, 6.694, 5.894], [7.44, 1.151, 11.172], [1.938, 1.7, 6.809], [7.77, 4.581, 5.487], [6.352, 8.117, 5.981], [4.83, 7.526, 5.836], [7.922, 5.287, 10.173], [6.043, 0.413, 10.656], [8.747, 3.295, 11.676], [3.028, 2.708, 6.108], [8.896, 8.801, 8.83], [9.139, 5.702, 9.181], [8.655, 2.882, 7.004], [9.097, 1.942, 9.331], [5.253, 6.481, 12.878], [3.737, 4.332, 12.128], [2.321, 1.812, 10.132], [8.893, 1.874, 10.93], [7.491, 9.409, 8.364], [9.236, 10.458, 5.278], [0.541, 7.594, 7.795], [3.939, 8.31, 18.579], [6.641, 9.567, 5.249], [3.904, 3.24, 8.456], [10.012, 4.357, 8.826], [6.59, 9.758, 9.669], [6.643, 8.289, 7.564], [3.508, 6.595, 9.683], [7.855, 4.636, 11.666], [5.529, 3.452, 14.518], [7.672, 0.173, 7.355], [9.605, 7.894, 15.261], [0.144, 10.117, 7.562], [0.609, 8.67, 5.394], [5.844, 3.1, 6.693], [0.024, 8.908, 8.643], [0.727, 7.261, 6.194], [7.322, 1.73, 5.169], [10.263, 8.044, 11.193], [3.351, 8.081, 10.239], [0.961, 8.195, 12.296], [1.306, 0.767, 5.637], [0.179, 10.134, 5.932], [4.651, 7.344, 14.152], [0.671, 2.4, 7.61], [8.26, 5.609, 12.854], [3.73, 6.478, 6.461], [7.495, 7.1, 5.435], [4.972, 1.303, 9.741], [7.357, 3.101, 6.075], [7.588, 5.227, 19.536], [2.921, 1.695, 16.716], [7.476, 7.013, 23.403], [0.927, 3.713, 19.688], [2.741, 2.579, 14.564], [8.624, 1.764, 23.831], [2.776, 3.13, 19.056], [8.95, 3.515, 22.018], [5.403, 3.429, 18.063], [10.267, 6.912, 17.986], [3.373, 5.26, 23.828], [0.976, 3.511, 21.825], [0.937, 8.763, 23.784], [0.69, 10.49, 19.62], [8.664, 1.34, 17.326], [8.625, 8.762, 23.831], [6.714, 3.293, 19.653], [6.224, 3.516, 21.818], [3.865, 1.491, 18.531], [6.487, 3.566, 16.168], [0.867, 6.995, 19.67], [7.476, 3.514, 23.404], [3.379, 8.767, 23.827], [6.183, 8.765, 23.772], [4.815, 8.766, 22.298], [7.703, 7.113, 17.804], [10.067, 8.764, 22.309], [3.378, 1.764, 23.827], [4.851, 8.822, 19.923], [3.695, 3.514, 22.01], [1.798, 5.641, 15.599], [3.483, 4.613, 16.767], [2.558, 0.282, 19.239], [3.7, 7.014, 22.018], [4.317, 0.856, 14.922], [4.815, 1.766, 22.297], [7.479, 0.012, 23.404], [0.934, 1.765, 23.786], [10.067, 1.765, 22.31], [2.229, 3.512, 23.408], [6.478, 10.429, 19.758], [0.188, 4.169, 17.885], [8.948, 7.017, 22.013], [6.178, 5.264, 23.775], [2.229, 7.014, 23.408], [6.226, 7.012, 21.816], [0.978, 7.016, 21.824], [5.192, 5.079, 20.218], [3.698, 0.016, 22.011], [10.425, 8.73, 20.241], [7.746, 1.419, 19.509], [2.233, 0.013, 23.409], [4.129, 9.021, 17.171], [6.539, 6.995, 19.565], [7.13, 1.725, 16.053], [0.041, 1.846, 20.062], [5.139, 1.794, 20.202], [0.931, 5.268, 23.776], [10.114, 2.015, 16.271], [8.621, 5.266, 23.827], [4.812, 5.263, 22.3], [3.883, 4.895, 18.734], [6.183, 1.766, 23.771], [7.477, 8.743, 19.798], [2.224, 5.453, 19.676], [8.838, 5.24, 17.873], [10.062, 10.176, 17.967], [8.951, 0.014, 22.018], [0.977, 0.013, 21.828], [6.226, 0.013, 21.818], [9.118, 8.448, 17.155], [10.063, 5.267, 22.303], [4.451, 2.235, 13.131], [3.342, 8.225, 13.744], [8.072, 3.285, 18.033], [2.296, 0.904, 12.448], [1.568, 5.698, 12.918], [1.24, 7.282, 14.232], [1.318, 3.42, 11.79], [4.13, 6.31, 15.286], [7.807, 9.896, 16.78], [1.289, 3.339, 16.122], [3.325, 1.667, 15.402], [3.131, 5.553, 15.85], [10.209, 5.284, 20.214], [7.987, 7.475, 13.706], [7.892, 4.992, 16.127], [5.708, 10.047, 16.058], [5.953, 8.213, 14.616], [2.961, 9.361, 11.859], [5.538, 0.463, 18.063], [2.394, 8.078, 18.984]]}, "structure_after_r2SCAN": {"cell_angstrom": [10.5, 10.5, 29.0], "elements": "O O O O Si O Si O O O O O Si O O Si Si Si O Si Si O O O Si O Si O O Si O O O Si O O O O O Si Si O O Si O O O O O Si Si O O O O O O Si Si O Si O O O Si Si O O Si O O Si O O Hf Hf O O O O O O O O O Hf Hf O Hf O Hf Hf Hf Hf O O Hf O Hf O O O O O O O O Hf Hf O Hf Hf Hf O O O Hf O O O O O O Hf O Hf O O O O O O Hf Hf O O O Hf O O O O Hf Hf Gd O O O O Gd O O O Gd B B O Gd O Gd O Gd O O", "tags": "10110000110111101011100100001110110111110001000101110100000011100101001011211212112221121211122221221211121222221122222121121111121221211112221211111111111111111111", "positions_angstrom": [[5.092, 6.169, 18.34], [8.443, 6.073, 7.71], [6.293, 4.003, 11.755], [8.957, 8.288, 12.015], [9.724, 2.888, 8.191], [2.887, 0.908, 7.896], [4.263, 3.494, 6.864], [10.034, 6.24, 5.7], [0.565, 9.046, 10.151], [10.32, 1.146, 11.383], [4.219, 4.968, 6.197], [10.011, 6.688, 10.147], [3.582, 1.77, 9.097], [4.912, 5.722, 10.202], [2.363, 5.387, 10.218], [7.697, 0.242, 5.721], [1.378, 1.685, 11.47], [8.454, 5.959, 6.077], [5.137, 0.018, 11.902], [2.208, 4.586, 11.635], [5.042, 5.023, 11.628], [3.634, 6.554, 8.058], [2.22, 6.694, 5.894], [7.426, 1.121, 11.165], [1.938, 1.7, 6.809], [7.77, 4.581, 5.487], [6.352, 8.117, 5.981], [4.83, 7.526, 5.836], [7.917, 5.203, 10.166], [6.048, 0.377, 10.616], [8.8, 3.212, 11.695], [3.028, 2.708, 6.108], [8.901, 8.82, 8.848], [9.122, 5.677, 9.179], [8.655, 2.882, 7.004], [9.08, 1.938, 9.318], [5.09, 6.141, 12.791], [3.782, 3.986, 11.911], [2.396, 1.705, 10.18], [8.9, 1.808, 10.911], [7.491, 9.409, 8.364], [9.236, 10.458, 5.278], [0.541, 7.594, 7.795], [4.288, 7.642, 18.503], [6.641, 9.567, 5.249], [3.904, 3.24, 8.456], [10.012, 4.357, 8.826], [6.585, 9.715, 9.66], [6.643, 8.289, 7.564], [3.526, 6.45, 9.662], [7.871, 4.523, 11.644], [5.958, 3.106, 14.514], [7.672, 0.173, 7.355], [9.859, 7.437, 15.342], [0.144, 10.117, 7.562], [0.609, 8.67, 5.394], [5.844, 3.1, 6.693], [0.024, 8.908, 8.643], [0.727, 7.261, 6.194], [7.322, 1.73, 5.169], [10.306, 7.954, 11.211], [3.385, 7.892, 10.315], [0.979, 7.967, 12.352], [1.306, 0.767, 5.637], [0.179, 10.134, 5.932], [4.642, 7.01, 14.078], [0.671, 2.4, 7.61], [8.218, 5.501, 12.845], [3.73, 6.478, 6.461], [7.495, 7.1, 5.435], [5.017, 1.303, 9.708], [7.357, 3.101, 6.075], [7.94, 4.496, 19.504], [3.201, 1.177, 16.62], [7.855, 6.294, 23.283], [1.339, 2.999, 19.607], [3.089, 2.255, 14.54], [9.003, 1.044, 23.711], [3.197, 2.464, 19.021], [9.329, 2.796, 21.898], [5.748, 2.86, 17.886], [10.563, 6.225, 17.951], [3.752, 4.541, 23.709], [1.355, 2.792, 21.705], [1.316, 8.044, 23.664], [1.004, 9.79, 19.542], [8.935, 0.608, 17.254], [9.004, 8.042, 23.711], [7.011, 2.603, 19.542], [6.604, 2.796, 21.699], [4.146, 0.818, 18.403], [6.993, 2.945, 16.098], [1.238, 6.284, 19.575], [7.855, 2.794, 23.285], [3.758, 8.048, 23.708], [6.562, 8.046, 23.652], [5.194, 8.046, 22.178], [7.978, 6.28, 17.709], [10.446, 8.045, 22.189], [3.758, 1.045, 23.707], [5.186, 8.157, 19.853], [4.074, 2.794, 21.89], [1.714, 5.02, 15.517], [3.588, 4.246, 16.685], [2.843, -0.394, 19.084], [4.079, 6.295, 21.898], [4.659, 0.524, 14.801], [5.194, 1.046, 22.178], [7.858, -0.707, 23.284], [1.314, 1.046, 23.666], [10.446, 1.046, 22.19], [2.608, 2.793, 23.288], [6.788, 9.735, 19.626], [0.542, 3.399, 17.841], [9.327, 6.298, 21.893], [6.558, 4.545, 23.655], [2.608, 6.294, 23.289], [6.605, 6.293, 21.697], [1.357, 6.297, 21.704], [5.528, 4.392, 20.096], [4.078, -0.703, 21.891], [10.783, 8.011, 20.143], [8.05, 0.714, 19.458], [2.613, -0.706, 23.29], [4.473, 8.454, 17.151], [6.878, 6.242, 19.454], [7.464, 1.066, 15.922], [0.402, 1.143, 19.979], [5.449, 1.101, 20.086], [1.31, 4.549, 23.656], [10.356, 1.243, 16.176], [9.0, 4.547, 23.708], [5.192, 4.544, 22.18], [4.218, 4.232, 18.575], [6.562, 1.047, 23.652], [7.81, 8.043, 19.53], [2.576, 4.753, 19.569], [9.246, 4.517, 17.878], [10.282, 9.505, 17.96], [9.331, -0.706, 21.899], [1.356, -0.706, 21.709], [6.606, -0.706, 21.698], [9.315, 7.773, 17.246], [10.442, 4.548, 22.184], [4.763, 2.073, 13.055], [3.487, 8.111, 13.727], [8.378, 2.566, 17.967], [2.18, 0.744, 12.483], [1.848, 5.521, 12.845], [1.47, 6.954, 14.297], [1.252, 3.285, 11.744], [3.826, 6.071, 15.147], [8.034, 9.204, 16.715], [1.368, 2.745, 15.883], [3.663, 1.286, 15.326], [3.052, 5.096, 15.771], [10.586, 4.559, 20.104], [8.194, 7.351, 13.783], [8.523, 4.215, 16.066], [5.953, 9.57, 15.907], [6.036, 7.693, 14.582], [2.951, 9.243, 11.878], [5.874, -0.107, 17.965], [2.741, 7.38, 18.884]]}, "run_times": ["melt and quench of 2 cells with the learned potential PET-MAD, 64 runs (164 atoms): 2,567 to 9,556 s each on 4 vCPUs (AMD EPYC, Intel Xeon).", "r²SCAN relaxation in VASP, 128 runs (164 atoms): 756 to 5,720 s each on 16 vCPUs (AMD EPYC, Intel Xeon).", "HSE06 single point in VASP, 4 runs (164 atoms): 1,456 to 2,248 s each on 16 vCPUs (AMD EPYC, Intel Xeon)."]}